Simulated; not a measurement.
{"formula": "Cs2YbBr2F2", "space_group": "I4/mmm", "property": "refractive index and optical absorption", "method": {"name": "r²SCAN+rVV10 by independent particles, moved to HSE06's gap, without excitons, local fields, phonons or spin–orbit coupling", "program": "dft", "known_error": "We have no test on compounds of ytterbium, and in our tests on 54 other crystals with direct gaps over 1.2 eV, it missed the refractive index measured below the gap by 3% on average."}, "notes": ["The onsets share the error of HSE06's gap. In our tests on two compounds of divalent ytterbium, HSE06's gap without spin–orbit coupling was 0.3 and 0.85 eV narrower than the measured one.", "HSE06 puts ytterbium's filled 4f levels too high, so a gap that starts from them is too narrow, and far too narrow with the coupling.", "The remaining notes are on the crystal's structure and ground state.", "r²SCAN binds trivalent Yb too weakly, by about 0.6 eV for each Yb atom beyond its usual error, and divalent YbCl₂ by 0.4, in our tests against measurement.", "r²SCAN puts ytterbium's filled 4f states too high, so the real gap may be much wider than r²SCAN's.", "The ground state's two gaps alone don't show whether spin–orbit coupling has inverted the bands.", "With spin–orbit coupling a gap in r²SCAN+rVV10 is usually too narrow, unless the bands are inverted, so it needn't be nearer the real one than the gap without."], "caution": "Some of these results are doubtful; see the notes after them.", "structure": {"cell": {"a": 4.787, "c": 17.264}, "sites": [["Cs", "4e", 0, 0, 0.3763], ["Yb", "2a", 0, 0, 0], ["Br", "4e", 0, 0, 0.1672], ["F", "4c", 0, 0.5, 0]], "relaxed_in": "r²SCAN+rVV10", "starting_structure": "a calculated one from the Open Quantum Materials Database"}, "values": {"refractive_index_at_long_wavelengths": 1.67, "electronic_permittivity": 2.78, "refractive_index_at_589_nm": 1.69, "refractive_index_at_589_nm_by_polarisation": {"across c": 1.67, "along c": 1.73}, "birefringence_at_long_wavelengths": 0.046, "birefringence_at_589_nm": 0.055, "abbe_number": 32, "onset_of_direct_absorption_at_1_per_μm_eV": 4.12, "onset_above_band_gap_eV": 1.22, "onset_of_direct_absorption_at_10_per_μm_eV": 4.25, "direct_absorption_at_589_nm_per_μm": 0, "efficiency_of_an_ideal_solar_cell_0.5_μm_thick_by_direct_absorption_percent": 1.1}, "ground_state": {"method": "r²SCAN+rVV10", "program": "dft", "energy_above_hull_meV_per_atom": 117, "magnetic_order": "none"}, "notes_on_the_results": {"notes": ["The shift to HSE06's gap, of 2.31 eV, is probably set by d or f levels. It would then be false for the other transitions, and this spectrum far from the real one.", "Every transition is moved up by 2.31 eV, which makes the least direct gap 2.91 eV, as in HSE06. That is also its band gap.", "The transition across r²SCAN+rVV10's least direct gap, at Γ, is forbidden or nearly so: its Kane energy 2|p|²/m is under 0.01 eV. No transition at that point up to 3.0 eV higher has a mean Kane energy of 1 eV.", "Direct absorption that is under 1 per μm, but can still matter in a thick piece, begins at the least direct gap of 2.91 eV.", "Some polarisation reaches 1 per μm at 3.98 eV, and at 4.20 eV all of them do, a spread of 0.22 eV. By axis, it is first reached at 4.20 eV across c and 3.98 eV along c.", "Up to 10 eV, the mean ε₂, smoothed by 0.1 eV, has a peak of 1.2 at 4.4 eV.", "Sunlight (AM1.5G) offers 2.4 mA/cm² above the band gap of 2.91 eV, of which a film 500 nm thick on a mirror, with no reflection at its front, absorbs 0.5. With only the radiative loss of a perfect absorber with that gap, a film's efficiency would be 1.1%. That is as uncertain as the absorption near the edge.", "The shift exceeds the gap that it corrects, so the strength of the absorption near the edge is uncertain. r²SCAN+rVV10 misplaces the f levels of Yb, so the transitions from or to them are unreliable.", "Spin–orbit coupling, which is left out, narrows the least direct gap by 0.65 eV, and may move the onsets by as much. The Abbe number would be lower, with the edge so near to blue light. A solar cell's efficiency could be far from this one."]}, "run_times": {"this_property": ["HSE06 single point with band energies (7 atoms, 72 k-points, bands at 1 k-point): 36 s on 16 vCPUs (Intel Xeon).", "r²SCAN+rVV10 single point with independent-particle optics (7 atoms, 243 k-points, 76 bands, k·p interpolation between the k-points): 47 s on 4 vCPUs (Intel Xeon).", "r²SCAN+rVV10 single point with independent-particle optics (7 atoms, 243 k-points, 1 k-point for the optics, 17 empty bands): 27 s on 4 vCPUs (Intel Xeon).", "Together these used 15 vCPU-minutes."]}}